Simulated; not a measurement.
{"formula": "Fr2Li2HfTe4", "space_group": "C222", "property": "spin–orbit splittings at the band edges", "method": {"name": "r²SCAN with spin–orbit coupling", "program": "dft", "known_error": "In our tests on 11 semiconductors with no atom heavier than tellurium, r²SCAN's split-off energies were typically 5% under the measured ones (in Carrier and Wei, arXiv:cond-mat/0403409), while its gaps are usually too narrow, and its spin splittings have had only one test against measurement (Sakano et al., arXiv:1205.3005)."}, "notes": ["The bands, and so the gap, were made self-consistent with spin–orbit coupling, with no atom moved.", "Coordinates of k are in the reciprocal axes of the conventional cell.", "The remaining notes are on the crystal's structure and ground state.", "Nearly all the compounds of Fr from which the hull is built are copies of like elements' compounds, so a missing competing phase is likelier than usual.", "The gap in r²SCAN+rVV10 is typically 20 to 30% too narrow, by our tests."], "structure": {"cell": {"a": 6.733, "b": 15.111, "c": 6.728}, "sites": [["Fr", "4k", 0.25, 0.25, 0.2642], ["Li", "2a", 0, 0, 0], ["Li", "2c", 0.5, 0, 0.5], ["Hf", "2b", 0, 0.5, 0], ["Te", "8l", 0.2383, 0.4003, 0.7635]], "relaxed_in": "r²SCAN+rVV10", "starting_structure": "a guess, made by putting other elements into another crystal's structure, with its cell estimated from like compounds, by learned potentials and a fit to DFT's volumes"}, "values": {"r²SCAN_gap_without_the_coupling_eV": 2.24, "r²SCAN_gap_with_the_coupling_eV": 2.19, "valence_top_at": "near k = (0, 0, 0.48)", "conduction_bottom_at": "near k = (0, 0.92, 0)", "valence_spin_splitting_meV": 4, "valence_spin_splitting_coefficient_α_eV_Å": 0.13, "conduction_spin_splitting_meV": 7, "conduction_spin_splitting_coefficient_α_eV_Å": 0.11}, "ground_state": {"method": "r²SCAN+rVV10", "program": "dft", "energy_above_hull_meV_per_atom": 0, "magnetic_order": "none"}, "notes_on_the_results": {"notes": ["Without the coupling, neither edge is a threefold level that lies clear of the other bands, so no split-off energy is given.", "Spins at the valence edge: the band's two branches lie 3.8 meV apart. The edge lies 0.015 Å⁻¹ from the zone-boundary point k = (0, 0, 0.5), where time reversal makes them meet, and under 1 meV higher than the band there. Near that point they part by 2αk, with a linear coefficient α of 0.13 eV Å along [0 0 1], 0.06 along [1 0 0], and next to nothing at right angles to both. The spins point towards the point or away from it, in a radial pattern. Their component along any one axis makes up at most 80% of their squared length, with each direction of k weighted by its splitting squared. Rashba's pattern makes up 0% of the spins' squared length, with the same weights.", "Spins at the conduction edge: the band's two branches lie 7.1 meV apart. The edge lies 0.035 Å⁻¹ from the zone-boundary point k = (0, 1, 0), where time reversal makes them meet, and 1.9 meV lower than the band there. Near that point they part by 2αk, with a linear coefficient α of 0.11 eV Å across [0 0 1] and under 0.05 along it. The spins point towards the point or away from it, in a radial pattern, one way where k lies along [0 0 1] and the other way where it lies across that. Their component along any one axis makes up at most 60% of their squared length, with each direction of k weighted by its splitting squared. But the spin–orbit field that splits the branches keeps less to one axis than the spins do, since they follow it more fully along some axes than along others. The field's share, which is the largest α² over the sum of α² along α's three principal axes, is 54%, and counts as the overall share. Rashba's pattern makes up 0% of the spins' squared length, with the same weights."]}, "run_times": {"this_property": ["r²SCAN single point, 2 runs (9 atoms): 29 s (36 k-points) and 57 s (120 k-points) on 4 vCPUs (Intel Xeon).", "r²SCAN single point with band energies, 3 runs (9 atoms, 36 k-points): from 40 s (bands at 8 k-points) to 98 s (bands at 52 k-points) on 4 vCPUs (Intel Xeon), summing to 3.0 min.", "r²SCAN+SOC single point with band energies (9 atoms, 36 k-points, with a search for the band edges over many further k-points): 2.4 min on 16 vCPUs (AMD EPYC).", "Together these used 57 vCPU-minutes."]}}